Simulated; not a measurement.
{"formula": "YRhBi2", "space_group": "P4/nmm", "property": "band gap", "method": {"name": "HSE06, without phonons or spin–orbit coupling", "program": "dft", "known_error": "In our tests HSE06 closed several narrow gaps, of up to 0.3 eV, and an optical one of 0.75 eV. A zero can also be false where the real crystal has a lower symmetry."}, "notes": ["The run keeps the crystal's symmetry, so it could miss a gap that needs orbitals or charges to order.", "An atomic sphere holds only a third to three quarters of a 4d or 5d ion's spin.", "The remaining notes are on the crystal's structure and ground state.", "The magnetic orders were compared without spin–orbit coupling, which is strong on Rh, and can change which is lowest."], "caution": "The crystal's structure or ground state is in some doubt; see the notes after the results.", "values": {"band_gap_eV": 0.0, "sizes_of_the_largest_moments_within_atomic_spheres_μB": {"Rh": 0.59}}, "structure": {"origin_choice": 2, "cell": {"a": 4.535, "c": 9.467}, "sites": [["Y", "2c", 0.25, 0.25, 0.2277], ["Rh", "2a", 0.75, 0.25, 0], ["Bi", "2b", 0.75, 0.25, 0.5], ["Bi", "2c", 0.25, 0.25, 0.8352]], "relaxed_in": "r²SCAN+rVV10", "starting_structure": "a calculated one from the Alexandria database"}, "ground_state": {"method": "r²SCAN+rVV10", "program": "dft", "energy_above_hull_meV_per_atom": 54, "band_gap_eV": 0.0, "band_gap_with_spin_orbit_eV": 0.0, "magnetic_order": "ferromagnetic", "kind_of_order_is_decided_in_this_method": false}, "notes_on_the_results": {"notes": ["Neither spin has a gap at the Fermi level in HSE06.", "The remaining notes are on the crystal's structure and ground state.", "The magnetic order is undecided, since the lowest states are too close to rank with confidence. DFT often gives a metal weak moments that the real one lacks, so this one's may not be real."]}, "run_times": {"this_property": ["HSE06 single point with band energies (8 atoms, 72 k-points, bands at 10 k-points, spin-polarised): 53 s on 16 vCPUs (AMD EPYC).", "HSE06 single point (8 atoms, 72 k-points, spin-polarised): 31 s on 16 vCPUs (AMD EPYC).", "Together these used 22 vCPU-minutes."]}}